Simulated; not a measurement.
{"formula": "CaY3Co", "space_group": "Pm-3m", "property": "magnetic ground state among collinear orders", "method": {"name": "r²SCAN", "program": "dft", "known_error": "On metals of V to Ni other than oxides and halides in our tests, it told rightly whether a magnet has a net moment or is an antiferromagnet in 82 of 96, made strong magnets' net moments 14% too large on average, and gave moments to 13 of 22 that have no magnetic order. Its competing phases and elements may have used any of our builds. Put on one zero, their energies agreed within 0.13 meV per atom in nine of ten, but about one magnetic run in fifty ended in another state."}, "notes": ["The moments are spins alone, and a site's is that within a sphere whose radius is about 0.4 of its atom's shortest bond.", "r²SCAN puts the magnetic metals Cr, Fe and Co too low in energy beside many of their compounds, so one that has been made can seem unstable, most of all where that element is among its competing phases.", "Plain r²SCAN's moments in the antiferromagnetic metals that we tested were about right where the measured ones are large, but 1 to 2 μB too high where those are about 2 μB or less. Plain r²SCAN also gives moments, small or large, to many metals that have no magnetic order."], "caution": "Some of these results are doubtful; see the notes after them.", "structure": {"cell": {"a": 5.358}, "sites": [["Ca", "1a", 0, 0, 0], ["Y", "3c", 0, 0.5, 0.5], ["Co", "1b", 0.5, 0.5, 0.5]], "relaxed_in": "r²SCAN", "starting_structure": "a calculated one from the Alexandria database"}, "values": {"magnetic_order": "antiferromagnetic", "kind_of_order_is_decided_in_this_method": true, "net_moment_μB_per_formula_unit": 0.0, "site_moments_μB": {"Y": [0.07, -0.07, 0.0], "Co": [0.62, -0.62]}, "list_of_orders": [{"order": "the ground state's order (spins opposed in 1/3 of the Co–Co pairs at 5.36 Å)", "energy_meV_per_magnetic_atom": -2.0}, {"order": "parallel spins on Co", "energy_meV_per_magnetic_atom": 0}, {"order": "spins opposed in all of the Co–Co pairs at 5.36 Å", "energy_meV_per_magnetic_atom": 4.3}, {"order": "spins opposed in 2/3 of the Co–Co pairs at 5.36 Å", "energy_meV_per_magnetic_atom": 7.7}]}, "ground_state": {"method": "r²SCAN", "program": "dft", "energy_above_hull_meV_per_atom": 77}, "notes_on_the_results": {"notes": ["By their coarse meshes of k-points, the list's energies can be several meV off.", "Spins are opposed in 1/3 of the Co–Co pairs at 5.36 Å and in 2/3 at 7.58 Å. The spins form alternating (100) layers, 5.4 Å apart.", "This is the lowest state found from five collinear starts. The list's distances and energies, per Co, are from rougher runs with fewer k-points, on the structure relaxed from parallel spins. With the full k-points, and relaxed only where that promised a gain, this state lies 5.1 meV per Co below the state whose large Co spins are parallel. Relaxing this order promised next to no gain, so its structure is the one to which the parallel start relaxed. The list leaves out the state without moments, which lies at +22."]}}